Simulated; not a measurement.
{"formula": "CaPtSi", "space_group": "P2_1/c", "property": "surface energy and work function", "of": {"face": "(0 0 1)", "termination": "Si, with Ca at 0.39 Å beneath it as cut"}, "method": {"name": "r²SCAN on a slab", "program": "dft", "known_error": "In our r²SCAN tests, work functions were 0.2 eV too low on average and up to 0.7 (37 faces of 16 crystals), and five elements' mean surface energies within 21% of measurement; compounds' are untested."}, "notes": ["The surface stress is rough: in our test on one face of a metal, it went from 0.8 to 1.9 N/m with the mesh and the thickness.", "The cut breaks 17.1 Ca–Si (3.15 to 3.23 Å), 11.4 Ca–Pt (2.94 to 3.24 Å), 5.7 Pt–Si (2.39 Å), 2.9 Ca–Ca (3.47 Å) and 2.9 Pt–Pt (2.89 Å) bonds per nm², for the two new faces together.", "The slab is bare and stoichiometric. A learned potential (PET-OMat) chose its cut and starting positions, from which r²SCAN relaxed it. A reconstruction may have been missed, and no other thickness was tried.", "The values leave out spin–orbit coupling.", "The remaining notes are on the crystal's structure and ground state.", "A real form can lie above another if it is made at high pressure or temperature. DFT can also misrank two forms, as r²SCAN puts rutile above anatase, and hcp Co above bcc."], "values": {"surface_energy_J_per_m2": 1.35, "work_function_eV": 3.78, "tensile_surface_stress_averaged_over_directions_N_per_m": 1.8, "outer_atoms_move_out_from_slab_middle_A": {"Si": -0.04}}, "structure": {"cell": {"a": 5.935, "b": 5.9, "c": 7.699, "beta": 117.79}, "sites": [["Ca", "4e", 0.2039, 0.1299, 0.3868], ["Pt", "4e", 0.3759, 0.6078, 0.3095], ["Si", "4e", 0.2381, 0.6221, 0.5556]], "relaxed_in": "r²SCAN", "starting_structure": "a calculated one from the Materials Project", "slab": {"atoms": 24, "thickness_A": 13.6, "surface_cell": {"a": 5.9, "b": 5.94, "gamma": 90.0}}}, "ground_state": {"method": "r²SCAN", "program": "dft", "energy_above_hull_meV_per_atom": 23, "magnetic_order": "none"}, "notes_on_the_results": {"notes": ["The remaining notes are on the crystal's structure and ground state.", "The crystal lies 23 meV per atom above another structure of this formula, one from the Materials Project in space group P2_13."]}, "run_times": {"this_property": ["The learned potential PET-OMat, first guess at the structure, which DFT may not use (12 atoms): 9 s on 4 vCPUs (AMD EPYC).", "The learned potential PET-OMat, screening and relaxations of candidate slabs, 3 runs (at most 112 atoms): from 47 s (1 face) to 4.5 min (16 faces) on 16 vCPUs (AMD EPYC), summing to 6.0 min.", "r²SCAN relaxation in a fixed cell, 3 runs (24 atoms, cell with vacuum): from 26 s (35 k-points, 5 steps) to 36 s (49 k-points, 6 steps) on 16 vCPUs (AMD EPYC), summing to 93 s.", "r²SCAN single point, 6 runs: from 26 s (12 atoms, 1,040 k-points) to 47 s (24 atoms, 100 k-points, cell with vacuum) on 16 vCPUs (AMD EPYC), summing to 3.3 min.", "Together these used 2.9 vCPU-hours.", "These runs were for 3 cuts of its faces together."]}}